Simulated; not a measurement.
{"formula": "RbZn(HSeO3)2Br", "space_group": "P2/c", "property": "phonon spectrum", "method": {"name": "harmonic phonons by finite displacements in r²SCAN", "program": "The DFT code for the forces and phonopy 4.13 for the interpolation, with our own scripts for the force constants and sums", "known_error": "In our tests of r²SCAN on insulators without moments, the highest optical frequency at Γ, without any longitudinal shift, was typically 1.3% from the measured one (91 crystals) and the entropy at 298 K 1.2% (62), with nine in ten within about 6 and 4%, but one soft polar mode was 30% too low."}, "notes": ["The force constants are from frozen waves at 8 distinct wavevectors, on a superlattice that is at least 12 Å across.", "The LO–TO splitting is from Born charges and ε∞ found by perturbation theory with r²SCAN.", "The optical frequencies at Γ are without the shift of the longitudinal modes.", "The sums over the modes are given whether or not the crystal survives to each temperature, and leave out anharmonicity and thermal expansion.", "An instability between the calculated wavevectors could be missed, as could a weak one to a uniform strain.", "The Debye temperature is that of a Debye spectrum with the same mean frequency, and can lie far from the usual one, which rests on the sound waves.", "The dispersion's lines are in the reciprocal axes of the conventional cell, and run from Γ up to the wave that doubles the primitive cell. A point with * is interpolated, which is least sure for the lowest branches, and can make a real mode imaginary. At ζ = 0 the longitudinal modes have their shift for that direction.", "Wavevectors q are in the reciprocal axes of the conventional cell.", "The remaining notes are on the crystal's structure and ground state.", "The gap in r²SCAN is typically 20 to 30% too narrow, by our tests."], "structure": {"cell": {"a": 6.489, "b": 6.264, "c": 10.732, "beta": 103.35}, "sites": [["Rb", "2e", 0, 0.167, 0.25], ["Zn", "2f", 0.5, 0.5521, 0.25], ["H", "4g", 0.0667, 0.3421, 0.59], ["Se", "4g", 0.295, 0.3157, 0.9869], ["Br", "2f", 0.5, 0.9436, 0.25], ["O", "4g", 0.035, 0.2203, 0.9239], ["O", "4g", 0.2464, 0.4534, 0.1145], ["O", "4g", 0.3133, 0.4879, 0.3827]], "relaxed_in": "r²SCAN", "starting_structure": "a calculated one from the Materials Project"}, "values": {"has_imaginary_modes": false, "highest_frequency_cm-1": 3190, "optical_frequencies_at_gamma_cm-1": [52, 58, 58, 58, 59, 66, 68, 70, 80, 81, 83, 85, 92, 96, 96, 102, 102, 109, 121, 128, 132, 138, 139, 144, 151, 161, 172, 180, 183, 186, 186, 196, 205, 208, 229, 245, 252, 259, 263, 341, 341, 344, 350, 385, 399, 428, 428, 447, 460, 472, 472, 638, 640, 645, 650, 702, 712, 733, 754, 760, 769, 774, 789, 798, 806, 814, 832, 1214, 1214, 1232, 1233, 3104, 3106, 3137, 3137], "highest_longitudinal_frequency_at_gamma_cm-1": 3188, "frequencies_at_zone_boundary_cm-1": {"q = (0, 0, 1/2)": [29, 29, 34, 34, 56, 56, 65, 65, 68, 68, 81, 81, 85, 85, 91, 91, 95, 95, 97, 97, 118, 118, 130, 130, 133, 133, 151, 151, 162, 162, 183, 183, 185, 185, 207, 207, 223, 223, 257, 257, 261, 261, 342, 342, 348, 348, 391, 391, 430, 430, 454, 454, 472, 472, 637, 637, 650, 650, 718, 718, 745, 745, 771, 771, 794, 794, 806, 806, 826, 826, 1215, 1215, 1233, 1233, 3105, 3105, 3137, 3137], "q = (0, 1/2, 0)": [30, 34, 43, 46, 54, 57, 59, 60, 60, 64, 66, 71, 78, 87, 87, 90, 92, 98, 100, 107, 112, 118, 129, 131, 135, 136, 143, 154, 167, 171, 182, 183, 196, 197, 198, 210, 217, 230, 245, 248, 257, 267, 342, 343, 346, 347, 386, 399, 428, 437, 446, 460, 472, 472, 635, 645, 647, 658, 700, 713, 733, 754, 759, 769, 776, 786, 805, 806, 818, 822, 1214, 1215, 1232, 1233, 3103, 3105, 3142, 3150], "q = (1/2, 0, 0)": [34, 38, 49, 52, 60, 61, 62, 65, 67, 69, 70, 73, 76, 81, 84, 87, 90, 94, 102, 105, 106, 110, 113, 124, 136, 140, 149, 161, 164, 172, 181, 183, 190, 205, 215, 223, 227, 235, 240, 258, 266, 281, 320, 330, 346, 354, 384, 397, 431, 432, 451, 472, 475, 484, 637, 651, 656, 666, 702, 710, 740, 746, 759, 769, 774, 787, 807, 810, 813, 822, 1210, 1217, 1233, 1235, 3106, 3106, 3150, 3190], "q = (1/2, 1/2, 0)": [35, 48, 49, 55, 56, 58, 59, 66, 66, 70, 74, 76, 78, 85, 86, 86, 87, 96, 99, 100, 103, 108, 112, 119, 129, 143, 143, 163, 166, 172, 188, 189, 190, 212, 217, 231, 235, 235, 235, 243, 265, 283, 318, 328, 348, 355, 384, 397, 431, 434, 455, 471, 471, 475, 628, 639, 662, 666, 700, 708, 739, 748, 758, 769, 777, 790, 802, 812, 815, 816, 1209, 1214, 1231, 1234, 3104, 3104, 3158, 3170], "q = (0, 1/2, 1/2)": [35, 35, 41, 41, 58, 58, 60, 60, 65, 65, 72, 72, 86, 86, 89, 89, 96, 96, 100, 100, 117, 117, 128, 128, 130, 130, 155, 155, 164, 164, 184, 184, 195, 195, 205, 205, 227, 227, 247, 247, 262, 262, 342, 342, 346, 346, 391, 391, 434, 434, 453, 453, 473, 473, 637, 637, 655, 655, 717, 717, 737, 737, 766, 766, 781, 781, 806, 806, 819, 819, 1214, 1214, 1232, 1232, 3104, 3104, 3146, 3146], "q = (1/2, 1/2, 1/2)": [38, 38, 51, 51, 62, 62, 66, 66, 74, 74, 78, 78, 81, 81, 84, 84, 89, 89, 101, 101, 103, 103, 118, 118, 140, 140, 148, 148, 168, 168, 193, 193, 196, 196, 227, 227, 233, 233, 239, 239, 275, 275, 322, 322, 352, 352, 389, 389, 433, 433, 461, 461, 474, 474, 633, 633, 664, 664, 720, 720, 733, 733, 762, 762, 786, 786, 804, 804, 818, 818, 1212, 1212, 1233, 1233, 3104, 3104, 3164, 3164], "q = (1/2, 0, 1/2)": [44, 44, 50, 50, 56, 56, 63, 63, 71, 71, 76, 76, 80, 80, 88, 88, 95, 95, 99, 99, 108, 108, 120, 120, 141, 141, 152, 152, 167, 167, 183, 183, 195, 195, 228, 228, 232, 232, 241, 241, 274, 274, 324, 324, 350, 350, 390, 390, 432, 432, 461, 461, 478, 478, 642, 642, 659, 659, 720, 720, 742, 742, 761, 761, 791, 791, 800, 800, 819, 819, 1213, 1213, 1234, 1234, 3105, 3105, 3167, 3167]}, "dispersion_cm-1": {"(ζ, 0, 0)": {"ζ = 0": [0, 0, 0, 52, 58, 58, 59, 59, 66, 68, 70, 80, 81, 83, 85, 92, 96, 100, 102, 102, 109, 121, 128, 132, 138, 139, 151, 161, 162, 172, 180, 183, 186, 186, 198, 205, 211, 229, 252, 259, 263, 270, 341, 343, 344, 350, 385, 399, 428, 428, 447, 472, 472, 490, 640, 645, 650, 668, 702, 715, 733, 754, 761, 769, 774, 789, 798, 806, 815, 832, 1214, 1218, 1232, 1233, 3104, 3106, 3137, 3187], "ζ = 1/4*": [19, 23, 44, 51, 56, 60, 60, 62, 65, 68, 70, 76, 80, 82, 83, 90, 95, 98, 100, 103, 107, 113, 121, 132, 137, 140, 148, 161, 162, 173, 181, 184, 191, 192, 206, 216, 220, 230, 244, 259, 265, 277, 330, 335, 347, 352, 384, 398, 429, 430, 449, 472, 473, 488, 637, 651, 651, 667, 702, 712, 735, 751, 760, 769, 774, 787, 801, 808, 815, 829, 1212, 1218, 1233, 1233, 3105, 3106, 3144, 3189], "ζ = 1/2": [34, 38, 49, 52, 60, 61, 62, 65, 67, 69, 70, 73, 76, 81, 84, 87, 90, 94, 102, 105, 106, 110, 113, 124, 136, 140, 149, 161, 164, 172, 181, 183, 190, 205, 215, 223, 227, 235, 240, 258, 266, 281, 320, 330, 346, 354, 384, 397, 431, 432, 451, 472, 475, 484, 637, 651, 656, 666, 702, 710, 740, 746, 759, 769, 774, 787, 807, 810, 813, 822, 1210, 1217, 1233, 1235, 3106, 3106, 3150, 3190]}, "(0, ζ, 0)": {"ζ = 0": [0, 0, 0, 52, 58, 58, 59, 59, 66, 68, 70, 80, 81, 83, 91, 92, 96, 96, 102, 102, 112, 121, 128, 132, 138, 140, 144, 151, 162, 172, 183, 183, 186, 196, 202, 205, 208, 229, 245, 252, 259, 263, 341, 343, 344, 350, 385, 399, 428, 438, 447, 460, 472, 472, 638, 640, 650, 654, 702, 712, 733, 759, 760, 769, 774, 789, 806, 812, 814, 834, 1214, 1215, 1232, 1233, 3104, 3106, 3137, 3150], "ζ = 1/4*": [20, 27, 33, 43, 54, 57, 57, 61, 63, 65, 72, 78, 79, 84, 90, 91, 93, 97, 102, 105, 113, 120, 129, 131, 136, 137, 146, 150, 165, 171, 183, 183, 192, 196, 199, 208, 213, 230, 245, 250, 258, 265, 342, 342, 345, 348, 385, 399, 428, 438, 446, 460, 472, 472, 636, 644, 648, 657, 701, 713, 733, 757, 759, 769, 775, 787, 805, 810, 816, 827, 1214, 1215, 1232, 1233, 3103, 3105, 3140, 3150], "ζ = 1/2": [30, 34, 43, 46, 54, 57, 59, 60, 60, 64, 66, 71, 78, 87, 87, 90, 92, 98, 100, 107, 112, 118, 129, 131, 135, 136, 143, 154, 167, 171, 182, 183, 196, 197, 198, 210, 217, 230, 245, 248, 257, 267, 342, 343, 346, 347, 386, 399, 428, 437, 446, 460, 472, 472, 635, 645, 647, 658, 700, 713, 733, 754, 759, 769, 776, 786, 805, 806, 818, 822, 1214, 1215, 1232, 1233, 3103, 3105, 3142, 3150]}, "(0, 0, ζ)": {"ζ = 0": [0, 0, 0, 52, 58, 59, 59, 62, 66, 68, 71, 80, 81, 85, 85, 92, 96, 97, 102, 102, 109, 121, 128, 132, 138, 139, 145, 151, 161, 172, 180, 183, 186, 186, 205, 208, 216, 229, 252, 259, 263, 263, 341, 343, 344, 350, 385, 399, 428, 430, 447, 460, 472, 472, 639, 640, 645, 650, 702, 733, 740, 754, 769, 774, 789, 798, 806, 807, 818, 832, 1214, 1215, 1232, 1233, 3104, 3106, 3137, 3137], "ζ = 1/4*": [15, 16, 36, 43, 48, 58, 63, 65, 66, 68, 75, 80, 81, 87, 87, 92, 96, 96, 100, 105, 109, 122, 129, 131, 134, 137, 147, 154, 157, 173, 174, 183, 185, 195, 196, 213, 216, 227, 253, 260, 261, 262, 341, 343, 345, 350, 386, 396, 429, 430, 449, 458, 472, 472, 638, 639, 647, 651, 707, 729, 741, 751, 769, 773, 790, 800, 801, 809, 821, 831, 1214, 1215, 1232, 1233, 3104, 3105, 3137, 3137], "ζ = 1/2": [29, 29, 34, 34, 56, 56, 65, 65, 68, 68, 81, 81, 85, 85, 91, 91, 95, 95, 97, 97, 118, 118, 130, 130, 133, 133, 151, 151, 162, 162, 183, 183, 185, 185, 207, 207, 223, 223, 257, 257, 261, 261, 342, 342, 348, 348, 391, 391, 430, 430, 454, 454, 472, 472, 637, 637, 650, 650, 718, 718, 745, 745, 771, 771, 794, 794, 806, 806, 826, 826, 1215, 1215, 1233, 1233, 3105, 3105, 3137, 3137]}}, "density_of_states": {"bin_width_cm-1": 200, "percent_of_modes": [44, 18, 8, 16, 5, 0, 5, 0, 0, 0, 0, 0, 0, 0, 0, 5]}, "mean_frequency_cm-1": 508, "mean_frequency_by_element_cm-1": {"Rb": 76, "Zn": 164, "H": 1619, "Se": 243, "Br": 90, "O": 424}, "debye_temperature_of_the_mean_frequency_K": 974, "widest_gap_cm-1": 1868, "branch_groups": [{"branches": 42, "range_cm-1": [0, 283], "kinetic_energy_percent": {"O": 36, "Se": 21, "Br": 14, "Rb": 14, "Zn": 14}}, {"branches": 4, "range_cm-1": [318, 355], "kinetic_energy_percent": {"O": 88}}, {"branches": 2, "range_cm-1": [384, 399], "kinetic_energy_percent": {"O": 89}}, {"branches": 2, "range_cm-1": [428, 438], "kinetic_energy_percent": {"O": 90}}, {"branches": 4, "range_cm-1": [446, 490], "kinetic_energy_percent": {"O": 82, "Se": 12}}, {"branches": 4, "range_cm-1": [628, 668], "kinetic_energy_percent": {"O": 80, "Se": 18}}, {"branches": 12, "range_cm-1": [700, 834], "kinetic_energy_percent": {"O": 58, "H": 31, "Se": 10}}, {"branches": 2, "range_cm-1": [1209, 1218], "kinetic_energy_percent": {"H": 93}}, {"branches": 2, "range_cm-1": [1231, 1235], "kinetic_energy_percent": {"H": 93}}, {"branches": 2, "range_cm-1": [3103, 3106], "kinetic_energy_percent": {"H": 94}}, {"branches": 2, "range_cm-1": [3137, 3190], "kinetic_energy_percent": {"H": 94}}], "zero_point_energy_meV_per_atom": 94.4, "vibrational_free_energy_meV_per_atom": {"50 K": 94, "100 K": 90, "200 K": 76, "298 K": 54, "600 K": -46, "1000 K": -231}, "vibrational_entropy_J_per_K_mol_atoms": {"50 K": 3.7, "100 K": 9.3, "200 K": 18.1, "298 K": 24.6, "600 K": 38.5, "1000 K": 49.9}, "isochoric_heat_capacity_J_per_K_mol_atoms": {"50 K": 5.9, "100 K": 10.4, "200 K": 15.0, "298 K": 17.8, "600 K": 21.5, "1000 K": 23.1}, "isochoric_specific_heat_at_298_K_J_per_g_K": 0.475, "mean_on_site_force_constant_N_per_m": {"Rb": 33, "Zn": 132, "H": 221, "Se": 549, "Br": 50, "O": 277}, "rms_displacement_along_one_axis_at_298_K_Å": {"Rb": 0.149, "Zn": 0.122, "H": 0.182, "Se": 0.12, "Br": 0.152, "O": 0.142}, "rms_displacement_along_one_axis_at_0_K_Å": {"Rb": 0.054, "Zn": 0.048, "H": 0.133, "Se": 0.045, "Br": 0.055, "O": 0.068}, "rms_displacement_by_axis_at_298_K_Å": {"Rb": {"a": 0.135, "b": 0.14, "c": 0.163}, "Zn": {"a": 0.12, "b": 0.143, "c": 0.098}, "H": {"a": 0.171, "b": 0.191, "c": 0.189}, "Se": {"a": 0.128, "b": 0.13, "c": 0.099}, "Br": {"a": 0.151, "b": 0.135, "c": 0.163}, "O": {"a": 0.138, "b": 0.154, "c": 0.132}}}, "ground_state": {"method": "r²SCAN", "program": "dft", "energy_above_hull_meV_per_atom": 0, "magnetic_order": "none"}, "notes_on_the_results": {"notes": ["The zone's boundary is listed only where a wave doubles the cell. The softest mode there has 29% of its kinetic energy on Se, 19% on O, 19% on Rb, 18% on Br and 14% on Zn."]}, "run_times": {"this_property": ["r²SCAN single point (26 atoms, 32 k-points): 25 s on 4 vCPUs (AMD EPYC).", "r²SCAN single point, 183 runs: from 10 s (26 atoms, 32 k-points) to 24 s (52 atoms, 16 k-points) on 16 vCPUs (AMD EPYC), summing to 53 min.", "r²SCAN DFPT permittivity and Born charges with their ground state (26 atoms, 24 k-points, further k-points of its own for the field's response): 17 s on 16 vCPUs (AMD EPYC).", "phonopy, phonon spectrum and thermal properties from given force constants (26 atoms): 6 s on 4 vCPUs (AMD EPYC).", "phonopy, phonon density of states from given force constants (26 atoms): 4 s on 4 vCPUs (AMD EPYC).", "phonopy, phonon dispersion from given force constants (26 atoms): 2 s on 4 vCPUs (AMD EPYC).", "Together these used 14 vCPU-hours."]}}